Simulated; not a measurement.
{"formula": "TiRuRhAl", "space_group": "F-43m", "property": "lattice thermal conductivity", "of": {"temperature_K": 600}, "method": {"name": "the phonons' Boltzmann equation with three-phonon, four-phonon and isotope scattering but none by electrons, and wave-like tunnelling between branches, on forces from r²SCAN", "program": "The DFT code, phono3py 4.13 and FourPhonon 1.3, with our own scripts for the force constants", "known_error": "In our test of r²SCAN near 300 K on 44 crystals that are bonded in three dimensions, it lay typically 13% above single crystals' measured values and 50% above polycrystals', and one in ten was off by a factor of 2. None of those was a metal or a magnet, or held hydrogen."}, "notes": ["The conductivity is a mean over directions, for the perfect lattice as it is at 0 K, whether or not that survives to this temperature.", "The force constants were fitted to the forces in 84 randomly displaced supercells, without the long-range forces of Born charges, which need a gap.", "In r²SCAN the crystal has no gap, or one of under 0.1 eV. Heat that electrons carry, which is most of a good metal's, is left out, and so is their scattering of phonons. In our test, InAs, InSb and black phosphorus, whose calculated gaps are under 0.1 eV, came within 13% of their measured conductivities. Cu, TiC and θ-TaN came within 15% of the lattice's part in published calculations that have that scattering, but W was 4 times as high. Al was about 2 to 3.5 times as high as published even without it. TiN, HfN, TaC and NbC, which were checked for their high values, were 4 to 9 times as high as published lattice parts.", "The strongest bonds set the cubic forces' share, which says little of a loosely held atom.", "The carriers' medians are weighted by the heat that each mode carries, and that of the free path needn't be the product of the other two. These medians follow whichever modes still carry the heat, so more scattering can raise them.", "Branches are counted from the lowest at each wavevector.", "The phonons' mesh has 3,375 wavevectors, and a listed mode's share of the heat is that of all its equivalent wavevectors together. The modes nearest Γ also stand for the longer waves that the mesh misses, so their shares, and those of the lowest frequencies, depend on the mesh.", "Tunnelling between branches is in the conductivity, and is left out of the shares of the heat and of the medians.", "The grains' walls are taken to scatter every phonon.", "The crystal is taken as perfectly ordered, and any mixing of its elements on one kind of site, as in a solid solution, would usually lower the conductivity, and greatly if their masses differ widely.", "The heat capacity and the diffusivity too are the vibrations' alone.", "The supercells' electrons are smeared by 0.2 eV, which weakens any anomaly that comes from the Fermi surface.", "Wavevectors q are in the reciprocal axes of the conventional cell.", "The remaining notes are on the crystal's structure and ground state.", "In an intermetallic compound, boride, carbide or silicide of a transition metal, the gap in r²SCAN can be too wide as well as too narrow."], "values": {"conductivity_W_per_m_K": 16, "isotopically_pure_conductivity_W_per_m_K": 18, "conductivity_in_100_nm_grains_W_per_m_K": 12, "frequency_below_which_heat_is_carried_in_100_nm_grains_cm-1": {"50%": 146, "90%": 264}, "percent_of_heat_by_the_lowest_three_branches_in_100_nm_grains": 71, "lattice_thermal_diffusivity_mm2_per_s": 5.7, "isochoric_heat_capacity_MJ_per_m3_K": 2.91, "heat_carriers": {"median_free_path_nm": 21, "median_speed_km_per_s": 3.2, "median_lifetime_ps": 6.8, "percent_of_heat_capacity_that_carries_half_the_heat": 4.2}, "frequency_below_which_heat_is_carried_cm-1": {"50%": 132, "90%": 245}, "percent_of_heat_by_frequency_cm-1": {"0 to 50": 16, "50 to 100": 18, "100 to 150": 28, "150 to 200": 21, "200 to 250": 8, "250 to 300": 6, "over 300": 3}, "percent_of_heat_by_branch": {"1": 23, "2": 24, "3": 29, "4": 5, "5": 4, "6": 3, "7 to 12": 11}, "modes_that_carry_the_most_heat": [{"branch": 3, "at": "q = (1/15, 1/15, 1/15)", "equivalent_wavevectors": 8, "frequency_cm-1": 43, "speed_km_per_s": 6.7, "lifetime_ps": 48, "percent_of_heat": 4.1}, {"branch": 3, "at": "q = (2/15, 0, 0)", "equivalent_wavevectors": 6, "frequency_cm-1": 51, "speed_km_per_s": 6.7, "lifetime_ps": 36, "percent_of_heat": 2.2}, {"branch": 2, "at": "q = (1/15, 1/15, 1/15)", "equivalent_wavevectors": 8, "frequency_cm-1": 25, "speed_km_per_s": 3.9, "lifetime_ps": 73, "percent_of_heat": 2.2}, {"branch": 1, "at": "q = (1/15, 1/15, 1/15)", "equivalent_wavevectors": 8, "frequency_cm-1": 25, "speed_km_per_s": 3.9, "lifetime_ps": 73, "percent_of_heat": 2.2}, {"branch": 3, "at": "q = (1/5, 1/15, 1/15)", "equivalent_wavevectors": 24, "frequency_cm-1": 82, "speed_km_per_s": 6.2, "lifetime_ps": 12, "percent_of_heat": 1.9}, {"branch": 3, "at": "q = (1/3, 1/5, 1/15)", "equivalent_wavevectors": 48, "frequency_cm-1": 136, "speed_km_per_s": 5.1, "lifetime_ps": 7.4, "percent_of_heat": 1.5}, {"branch": 3, "at": "q = (2/15, 2/15, 0)", "equivalent_wavevectors": 12, "frequency_cm-1": 70, "speed_km_per_s": 6.4, "lifetime_ps": 14, "percent_of_heat": 1.4}, {"branch": 1, "at": "q = (1/5, 1/15, 1/15)", "equivalent_wavevectors": 24, "frequency_cm-1": 47, "speed_km_per_s": 3.8, "lifetime_ps": 22, "percent_of_heat": 1.4}], "heat_capacity_weighted_anharmonic_linewidth_percent_of_frequency": 0.66, "cubic_forces_at_classical_thermal_displacements_percent_of_harmonic": 13, "four_phonon_percent_of_heat_carrying_phonons_scattering": 8, "tunnelling_percent_of_conductivity": 1}, "structure": {"cell": {"a": 6.048}, "sites": [["Ti", "4a", 0, 0, 0], ["Ru", "4c", 0.25, 0.25, 0.25], ["Rh", "4d", 0.75, 0.75, 0.75], ["Al", "4b", 0.5, 0.5, 0.5]], "relaxed_in": "r²SCAN", "starting_structure": "a calculated one from the Alexandria database"}, "ground_state": {"method": "r²SCAN", "program": "dft", "energy_above_hull_meV_per_atom": 0, "magnetic_order": "none"}, "notes_on_the_results": {"notes": ["The conductivity would be 11% higher without four-phonon scattering, and 4% lower in the relaxation-time approximation.", "Our own correction for the longest sound waves, which phono3py's mesh samples poorly, gives 6% of the conductivity.", "By the fitted force constants, the lowest optical mode at Γ is 235 cm⁻¹, with 58% of its kinetic energy on Rh and 40% on Ru; and the lowest mode of the waves that double the cell, at L, is 156 cm⁻¹, moving the atoms mostly across the wavevector, with 59% of its kinetic energy on Rh, 21% on Ru and 20% on Ti. A mode can be low because its atoms are heavy, so these shares needn't show which atom is held most loosely.", "A separate calculation of its harmonic spectrum, by frozen waves, found no imaginary mode at its own wavevectors."]}, "run_times": {"this_property": ["Drawing of randomly displaced supercells: 1 s on 4 vCPUs (Intel Xeon).", "r²SCAN single point, 80 runs: from 10 s (16 atoms, 96 k-points) to 45 s (32 atoms, 96 k-points) on 16 vCPUs (AMD EPYC), summing to 25 min.", "r²SCAN single point, 8 runs (16 atoms): from 19 s (4×4×4 k-mesh) to 27 s (72 k-points) on 4 vCPUs (AMD EPYC), summing to 3.1 min.", "phono3py and FourPhonon, phonon Boltzmann transport with three-phonon scattering and randomly sampled four-phonon processes, after a fit of force constants to given forces (4 atoms, 3,375 three-phonon q-points): 83 s on 16 vCPUs (Intel Xeon).", "Together these used 7.3 vCPU-hours."]}}